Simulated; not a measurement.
{"formula": "TiTa3N4", "space_group": "Pm-3m", "property": "shifts of the vibrations at Γ with pressure", "method": {"name": "harmonic modes at Γ, from force constants by perturbation theory in r²SCAN, in cells with 2% less and more volume, with the shape and atoms relaxed", "program": "The DFT code, with our own scripts for the modes and their slopes", "known_error": "In our only test on a metal, Sb, the slope was nearly twice the measured one, while in 14 insulators without moments, half of 62 measured slopes, all under 10 cm⁻¹ per GPa, were met within 0.4."}, "notes": ["A Grüneisen parameter is −d ln ν/d ln V, and a slope is that times the frequency over the bulk modulus, both at zero pressure and 0 K.", "A line whose frequency is imaginary or zero is given no shift.", "In our tests, two codes' Grüneisen parameters differed by up to 0.15 for lines above 170 cm⁻¹, and mostly by up to 0.4 for those from 90 to 150, and none under 90 was compared. For a line near 90 cm⁻¹ that pressure softens fast, they were −5.9 and −4.4.", "A negative frequency is an imaginary one.", "The k-points can move a metal's low modes far: in our tests a denser mesh raised one by half in one metal, and made a large imaginary one real in another.", "The values leave out spin–orbit coupling."], "caution": "Some of these results are doubtful; see the notes after them.", "values": {"highest_mode_slope_cm-1_per_GPa": null, "highest_mode_gruneisen_parameter": null, "least_gruneisen_parameter_of_modes_from_50_cm-1": null, "modes": [{"frequency_cm-1": -194, "symmetry": "T1u", "allowed_in": "infrared", "gruneisen_parameter": null, "slope_cm-1_per_GPa": null, "kinetic_energy_and_motion": "Ta 72%, N 17%"}, {"frequency_cm-1": 61, "symmetry": "T2u", "allowed_in": "neither Raman nor infrared", "gruneisen_parameter": null, "slope_cm-1_per_GPa": null, "kinetic_energy_and_motion": "Ta 95%"}, {"frequency_cm-1": 107, "symmetry": "T1u", "allowed_in": "infrared", "gruneisen_parameter": null, "slope_cm-1_per_GPa": null, "kinetic_energy_and_motion": "Ti 65%, Ta 22%"}, {"frequency_cm-1": 438, "symmetry": "T1u", "allowed_in": "infrared", "gruneisen_parameter": null, "slope_cm-1_per_GPa": null, "kinetic_energy_and_motion": "N 88%; stretches Ta–N and Ti–N"}, {"frequency_cm-1": 473, "symmetry": "T1u", "allowed_in": "infrared", "gruneisen_parameter": null, "slope_cm-1_per_GPa": null, "kinetic_energy_and_motion": "N 85%; stretches Ta–N"}, {"frequency_cm-1": 483, "symmetry": "T1u", "allowed_in": "infrared", "gruneisen_parameter": null, "slope_cm-1_per_GPa": null, "kinetic_energy_and_motion": "N 89%; stretches Ti–N and Ta–N"}, {"frequency_cm-1": 494, "symmetry": "T2u", "allowed_in": "neither Raman nor infrared", "gruneisen_parameter": null, "slope_cm-1_per_GPa": null, "kinetic_energy_and_motion": "N 95%; stretches Ta–N"}], "bulk_modulus_GPa": 339}, "structure": {"cell": {"a": 4.361}, "sites": [["Ti", "1a", 0, 0, 0], ["Ta", "3c", 0, 0.5, 0.5], ["N", "1b", 0.5, 0.5, 0.5], ["N", "3d", 0.5, 0, 0]], "relaxed_in": "r²SCAN", "starting_structure": "an ordered model of a disordered alloy, made by putting other elements into a structure from the Materials Project or the Crystallography Open Database and relaxing it with the learned potential PET-OMat"}, "ground_state": {"method": "r²SCAN", "program": "dft", "energy_above_hull_meV_per_atom": 265, "magnetic_order": "none"}, "notes_on_the_results": {"notes": ["If it's really a metal, free electrons largely hide the infrared lines.", "An imaginary frequency means that in r²SCAN the crystal would distort along that vibration. Moving the atoms along the vibration at 194i cm⁻¹ would lower the space group to P4mm, R3m or Amm2, or further, depending on how its components are combined.", "No shift counts as a value, since the structure is unstable as calculated.", "Its harmonic spectrum, by frozen waves, has a mode of 203i cm⁻¹ at Γ, so the crystal may distort at 0 K, and all of this is for the undistorted structure."]}, "run_times": {"this_property": ["r²SCAN relaxation in a fixed cell, 3 runs (8 atoms, 1,024 k-points, 1 step): 6 to 9 s each on 4 vCPUs (AMD EPYC), summing to 22 s.", "r²SCAN DFPT Γ-point phonons with their ground state, 3 runs (8 atoms, 1,024 k-points): 78 s to 2.2 min each on 16 vCPUs (AMD EPYC), summing to 5.3 min.", "Together these used 87 vCPU-minutes."]}}